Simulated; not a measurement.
{"material": "amorphous SiO₂/largely crystalline HfO₂ with an oxide layer of 50% Li and 50% Ti", "family": "dipole layers between amorphous silica and largely crystalline hafnia", "design": {"dopant": "Li", "codopant": "Ti", "share": 50}, "added_cations_1e14_per_cm2": {"Li": 3.63, "Ti": 3.63}, "method": "Learned potentials made this structure. NEP89 quenched the two films, and PET-MAD relaxed them, and then, with every mass set to 25 u, melted the middle of the stack at 5000 K, held it at 3200 K for 4.5 ps, cooled it to 1400 K in 9 ps and then to 100 K, and relaxed it. r²SCAN at 500 eV (PAW, Γ point, dipole correction) then relaxed it for up to 12 steps, towards 0.12 eV/Å. Atoms tagged 0 stayed where the potentials put them, and those tagged 2 moved as one body. The undoped stacks' and crystalline oxides' values were calculated beforehand in the DFT code, with the same PAW files. A threshold shift is the vacuum step of a blank, which is the same stack with a layer of HfO₂, less this stack's.", "check_against_measurements": "This method missed its check: for six elements, differences between mean shifts were 0.32 V off, where 0.25 was allowed and predicting no change gives 0.44. That supports a large change's direction, and not its size. The other quantities are unchecked. No measured shift was compared for Li. Measured with Ti alone, in other stacks: about +0.25 V for 1 nm of its oxide (Maeng et al., Applied Physics Letters 96, 082905, 2010).", "limits": "There is no silicon channel, gate metal or fixed charge, and the layer was put at the interface by hand. The potentials have no explicit long-range electrostatics. PET-MAD's energies favour large dipoles more than r²SCAN's do, so it probably exaggerates differences between layers. The slab's free faces can set its gap. The melt's height is fixed by an assumed volume for each oxide, which the added thickness mostly repeats.", "note": "This is one small glass. Its step scatters from glass to glass by 0.6 to 1.2 V, depending on the layer, so only the mean of many is a prediction. A state's shares are as the DFT code divides it among the atoms, and another division would give other shares.", "zero_of_the_shifts": "The blank only adds HfO₂ to HfO₂, which should shift nothing, yet its vacuum step lies 0.26 ± 0.05 V from that of the stack with no layer, for an unknown cause. So the zero of these shifts is unsure by about that much, and those from the blank were mostly more negative than the measured ones.", "threshold_shift_of_all_cells_V": {"mean": -0.652, "standard_error": 0.075, "cells": 128, "mean_from_the_stack_with_no_layer": -0.387}, "r2SCAN": {"vacuum_step_hafnia_less_silica_eV": -0.709, "slab_gap_eV": 3.36, "highest_filled_state_shares": {"Si": 0.0, "O": 0.93, "Hf": 0.06, "Ti": 0.01, "Li": 0.0}, "lowest_empty_state_shares": {"Si": 0.02, "O": 0.21, "Hf": 0.0, "Ti": 0.76, "Li": 0.0}, "threshold_shift_V": -1.312, "largest_force_left_eV_per_angstrom": 0.086, "dopants": {"Li": {"effective_coordination_number": 3.83, "oxygen_bond_angstrom": 2.062, "share_of_its_oxygens_on_Si": 0.44, "share_of_its_oxygens_on_Hf": 0.72}, "Ti": {"effective_coordination_number": 4.0, "oxygen_bond_angstrom": 1.834, "share_of_its_oxygens_on_Si": 0.38, "share_of_its_oxygens_on_Hf": 0.56}}, "Si_O_Si_bridges": 43, "oxygens_on_one_Si": 10, "O_O_bonds": 0}, "structure_from_the_learned_potentials": {"cell_angstrom": [10.5, 10.5, 28.0], "elements": "Si O O Si O O Si O O O O O O O O O O O Si Si O Si O O O O Si Si O O Si O O Si Si O Si O Si Si O O O O Si Si O O O O O O O Si Si O O O Si Si Si O O Si O O O Si O O O Si O Hf Hf O Hf O O O Hf O O Hf O O O O O O Hf Hf Hf O O O O Hf O Hf Hf O O Hf Hf O O Hf O Hf Hf O Hf O Hf O Hf O O O O O Hf O O Hf O O O Hf O O O O O O O O O O O Hf O Hf Ti O Ti Li Li Li O O O Ti O O O O Ti Li O O", "tags": "110110010111001001101111011001000100010100000111100100100011011010001010111222122112212221121211222211121221122221121111221122121121211221221112111111111111111111", "positions_angstrom": [[3.886, 9.713, 11.379], [3.5, 6.781, 9.644], [6.627, 9.704, 5.333], [8.859, 6.887, 12.765], [7.538, 6.437, 11.956], [6.718, 4.893, 7.527], [4.509, 2.993, 8.24], [5.896, 2.892, 9.055], [7.6, 8.615, 7.624], [3.124, 7.105, 15.58], [5.116, 5.759, 11.371], [7.122, 9.22, 10.449], [5.556, 5.339, 5.189], [1.045, 4.351, 5.85], [4.161, 9.8, 9.793], [8.348, 3.036, 8.19], [1.243, 9.675, 5.464], [7.36, 4.635, 10.177], [7.625, 2.504, 14.684], [0.204, 8.68, 6.24], [4.149, 8.171, 11.849], [7.684, 9.468, 11.97], [4.693, 0.283, 12.232], [1.024, 4.617, 10.364], [4.457, 6.346, 7.309], [7.754, 1.07, 15.436], [3.794, 6.704, 11.228], [7.862, 9.688, 6.409], [9.864, 2.401, 6.153], [9.009, 8.497, 12.318], [4.021, 10.445, 8.349], [7.293, 3.114, 5.742], [2.915, 6.08, 5.216], [0.709, 3.104, 9.818], [3.371, 5.82, 8.372], [4.822, 3.277, 6.66], [7.117, 3.914, 8.77], [0.932, 7.345, 10.119], [1.555, 5.878, 6.106], [6.614, 5.955, 10.758], [3.652, 4.265, 8.789], [3.831, 10.454, 5.229], [1.917, 5.953, 7.687], [3.85, 1.557, 8.439], [6.113, 4.17, 6.188], [1.129, 0.433, 11.088], [6.574, 6.965, 9.484], [9.761, 2.741, 10.504], [6.704, 9.296, 13.248], [1.891, 1.73, 6.082], [5.171, 9.845, 7.368], [1.605, 1.81, 10.347], [8.015, 0.734, 6.898], [0.844, 2.901, 6.586], [0.965, 6.057, 11.138], [9.223, 9.119, 5.732], [2.683, 10.059, 7.514], [0.941, 3.118, 8.2], [0.055, 8.51, 9.399], [7.547, 8.23, 9.209], [2.395, 0.167, 6.027], [2.412, 6.183, 11.924], [8.089, 0.538, 11.873], [8.362, 2.306, 6.719], [0.229, 9.946, 10.157], [4.749, 7.971, 5.31], [0.517, 7.113, 5.848], [4.431, 6.442, 5.695], [9.085, 7.858, 9.528], [0.293, 8.938, 7.847], [10.209, 6.165, 12.17], [5.069, 9.499, 5.768], [2.864, 2.539, 17.935], [6.546, 2.073, 18.73], [4.589, 1.394, 13.861], [3.771, 9.169, 20.991], [4.889, 7.421, 21.28], [6.254, 0.418, 22.752], [7.586, 7.63, 18.902], [3.77, 5.675, 20.992], [4.886, 0.42, 21.277], [0.414, 5.584, 16.852], [6.15, 2.568, 14.028], [7.552, 9.164, 22.381], [3.771, 2.172, 20.99], [10.379, 7.352, 19.229], [9.022, 5.667, 20.992], [6.298, 2.164, 20.794], [8.696, 0.414, 22.803], [7.812, 3.794, 18.556], [9.044, 7.725, 16.069], [2.304, 9.168, 22.385], [1.162, 5.882, 18.746], [3.447, 3.922, 22.804], [1.234, 4.645, 14.41], [5.28, 3.896, 19.175], [8.696, 3.912, 22.802], [4.886, 3.923, 21.278], [8.701, 7.416, 22.809], [7.549, 2.163, 22.378], [3.926, 0.625, 17.133], [8.48, 6.615, 14.31], [2.09, 0.139, 17.926], [2.301, 2.17, 22.38], [3.936, 7.191, 17.474], [1.005, 3.92, 22.754], [9.023, 9.164, 20.991], [0.785, 9.175, 18.634], [3.27, 2.782, 13.134], [10.14, 7.416, 21.283], [10.136, 3.915, 21.278], [1.052, 9.159, 20.801], [7.551, 5.665, 22.381], [10.356, 0.448, 19.202], [6.406, 9.166, 18.553], [3.453, 7.422, 22.811], [1.032, 1.996, 18.562], [3.663, 4.2, 15.502], [7.529, 0.377, 18.351], [5.038, 0.52, 19.09], [6.3, 9.162, 20.797], [6.259, 7.416, 22.754], [4.243, 3.935, 17.411], [10.265, 2.315, 17.068], [6.255, 3.919, 22.752], [2.301, 5.671, 22.384], [2.184, 7.715, 18.292], [1.048, 2.164, 20.796], [5.083, 10.408, 15.2], [9.288, 4.11, 17.224], [6.299, 5.666, 20.796], [7.089, 8.658, 16.459], [1.049, 5.664, 20.798], [0.14, 4.008, 19.032], [0.378, 7.509, 14.902], [3.447, 0.422, 22.802], [9.02, 2.163, 20.988], [4.577, 9.134, 17.361], [1.01, 7.415, 22.759], [1.005, 0.42, 22.753], [2.996, 5.369, 18.114], [6.798, 5.843, 18.67], [5.121, 7.315, 19.161], [10.137, 0.414, 21.279], [1.466, 6.199, 15.334], [10.002, 9.075, 17.178], [9.256, 1.86, 12.031], [4.218, 8.608, 14.796], [9.125, 0.438, 17.218], [10.31, 9.282, 13.692], [0.244, 0.849, 12.405], [5.478, 5.71, 17.107], [8.281, 5.966, 17.06], [7.136, 9.854, 15.022], [8.716, 2.747, 13.478], [2.316, 10.017, 11.662], [7.968, 3.686, 15.727], [3.062, 1.505, 15.37], [2.473, 3.244, 14.621], [7.249, 5.45, 15.434], [5.37, 2.187, 17.08], [8.848, 9.329, 14.805]]}, "structure_after_r2SCAN": {"cell_angstrom": [10.5, 10.5, 28.0], "elements": "Si O O Si O O Si O O O O O O O O O O O Si Si O Si O O O O Si Si O O Si O O Si Si O Si O Si Si O O O O Si Si O O O O O O O Si Si O O O Si Si Si O O Si O O O Si O O O Si O Hf Hf O Hf O O O Hf O O Hf O O O O O O Hf Hf Hf O O O O Hf O Hf Hf O O Hf Hf O O Hf O Hf Hf O Hf O Hf O Hf O O O O O Hf O O Hf O O O Hf O O O O O O O O O O O Hf O Hf Ti O Ti Li Li Li O O O Ti O O O O Ti Li O O", "tags": "110110010111001001101111011001000100010100000111100100100011011010001010111222122112212221121211222211121221122221121111221122121121211221221112111111111111111111", "positions_angstrom": [[3.944, 9.776, 11.372], [3.587, 6.786, 9.633], [6.627, 9.704, 5.333], [9.042, 7.079, 12.668], [7.69, 6.469, 12.0], [6.718, 4.893, 7.527], [4.509, 2.993, 8.24], [5.892, 2.904, 9.066], [7.6, 8.615, 7.624], [3.639, 7.788, 15.238], [5.229, 5.824, 11.416], [7.239, 9.397, 10.4], [5.556, 5.339, 5.189], [1.045, 4.351, 5.85], [4.228, 9.833, 9.792], [8.348, 3.036, 8.19], [1.243, 9.675, 5.464], [7.394, 4.673, 10.156], [8.099, 2.971, 14.565], [0.204, 8.68, 6.24], [4.26, 8.237, 11.83], [7.801, 9.604, 11.939], [4.754, 0.3, 12.279], [1.144, 4.666, 10.346], [4.457, 6.346, 7.309], [8.29, 1.552, 15.331], [3.913, 6.753, 11.214], [7.862, 9.688, 6.409], [9.864, 2.401, 6.153], [9.142, 8.637, 12.101], [4.021, 10.445, 8.349], [7.293, 3.114, 5.742], [2.915, 6.08, 5.216], [0.806, 3.156, 9.812], [3.371, 5.82, 8.372], [4.822, 3.277, 6.66], [7.117, 3.914, 8.77], [1.035, 7.4, 10.066], [1.555, 5.878, 6.106], [6.733, 6.004, 10.813], [3.652, 4.265, 8.789], [3.831, 10.454, 5.229], [1.917, 5.953, 7.687], [3.85, 1.557, 8.439], [6.113, 4.17, 6.188], [1.206, 0.488, 11.013], [6.639, 7.058, 9.575], [9.856, 2.772, 10.447], [6.878, 9.33, 13.241], [1.891, 1.73, 6.082], [5.171, 9.845, 7.368], [1.724, 1.873, 10.325], [8.015, 0.734, 6.898], [0.844, 2.901, 6.586], [1.087, 6.123, 11.097], [9.223, 9.119, 5.732], [2.683, 10.059, 7.514], [0.941, 3.118, 8.2], [0.1, 8.543, 9.399], [7.608, 8.303, 9.228], [2.395, 0.167, 6.027], [2.522, 6.263, 11.895], [8.092, 0.714, 11.996], [8.362, 2.306, 6.719], [0.3, 10.01, 10.088], [4.749, 7.971, 5.31], [0.517, 7.113, 5.848], [4.431, 6.442, 5.695], [9.137, 7.88, 9.516], [0.293, 8.938, 7.847], [10.333, 6.254, 12.097], [5.069, 9.499, 5.768], [3.416, 3.292, 17.574], [7.131, 2.77, 18.439], [5.056, 1.841, 13.563], [4.357, 9.912, 20.689], [5.474, 8.164, 20.978], [6.839, 1.161, 22.45], [8.151, 8.312, 18.716], [4.355, 6.418, 20.689], [5.472, 1.163, 20.975], [0.804, 6.525, 16.569], [6.693, 2.942, 13.75], [8.138, 9.907, 22.078], [4.357, 2.915, 20.687], [10.958, 8.109, 18.93], [9.607, 6.41, 20.69], [6.883, 2.907, 20.492], [9.282, 1.157, 22.5], [8.398, 4.46, 18.324], [9.648, 8.261, 15.817], [2.889, 9.911, 22.082], [1.72, 6.64, 18.433], [4.033, 4.665, 22.502], [1.861, 5.207, 14.411], [5.844, 4.662, 18.857], [9.282, 4.656, 22.499], [5.472, 4.666, 20.975], [9.287, 8.159, 22.506], [8.134, 2.906, 22.076], [4.535, 1.308, 16.876], [8.855, 7.006, 14.249], [2.668, 0.879, 17.622], [2.886, 2.913, 22.078], [4.501, 7.937, 17.107], [1.59, 4.664, 22.451], [9.608, 9.907, 20.689], [1.354, 9.912, 18.297], [3.824, 3.293, 12.815], [10.726, 8.159, 20.981], [10.722, 4.658, 20.976], [1.637, 9.902, 20.498], [8.137, 6.408, 22.078], [10.934, 1.17, 18.886], [6.996, 9.853, 18.332], [4.038, 8.166, 22.508], [1.602, 2.723, 18.239], [4.5, 4.77, 15.091], [8.107, 1.067, 18.139], [5.6, 1.274, 18.817], [6.885, 9.905, 20.494], [6.845, 8.159, 22.452], [4.827, 4.655, 17.087], [10.816, 3.026, 16.772], [6.84, 4.662, 22.45], [2.886, 6.414, 22.081], [2.78, 8.45, 18.009], [1.633, 2.907, 20.494], [5.688, 11.044, 14.99], [9.806, 4.794, 16.964], [6.884, 6.409, 20.493], [7.678, 9.257, 16.318], [1.635, 6.407, 20.496], [0.718, 4.757, 18.69], [0.849, 8.083, 14.442], [4.032, 1.165, 22.5], [9.606, 2.906, 20.686], [5.166, 9.857, 17.159], [1.595, 8.158, 22.457], [1.591, 1.163, 22.451], [3.479, 6.091, 17.608], [7.319, 6.554, 18.406], [5.671, 7.997, 18.843], [10.722, 1.158, 20.976], [1.998, 6.898, 15.071], [10.62, 9.729, 16.794], [9.382, 1.975, 12.014], [5.066, 9.075, 13.846], [9.665, 1.13, 16.888], [10.729, 9.606, 13.379], [0.33, 0.885, 12.326], [6.031, 6.438, 16.772], [8.763, 6.609, 16.858], [7.597, 10.334, 14.867], [9.25, 3.087, 13.374], [2.37, 10.051, 11.606], [8.406, 4.226, 15.537], [3.676, 2.135, 15.08], [3.181, 3.885, 14.354], [7.57, 6.031, 15.346], [5.955, 2.89, 16.802], [9.251, 9.761, 14.449]]}, "run_times": ["melt and quench of 2 cells with the learned potential PET-MAD, 64 runs (162 atoms): 2,114 to 5,623 s each on 4 vCPUs (AMD EPYC, Intel Xeon).", "r²SCAN relaxation, 128 runs (162 atoms): 72 to 1,006 s each on 16 vCPUs (AMD EPYC, Intel Xeon).", "HSE06 single point, 4 runs (162 atoms): 407 to 1,090 s each on 16 vCPUs (AMD EPYC, Intel Xeon)."]}